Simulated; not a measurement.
{"formula": "Rb2LiCaI5", "space_group": "Cmc2_1", "property": "orbital make-up of the electronic states", "method": {"name": "r²SCAN+rVV10, with Löwdin's projections of the states", "program": "our DFT code", "known_error": "In our tests on 61 crystals, our DFT code and VASP agreed within 0.05 eV on a centre and 1 point on a share nine times in ten, but another choice of orbitals often changes a share by 10 to 60% of itself, and typically moves a centre by 0.1 eV, or by 0.3 for an early metal's d and 0.7 for a metal's p."}, "notes": ["Our DFT code projects the states on free atoms' orbitals, made orthogonal by Löwdin's method, and our own script averages over energy, so counts and shares are approximate.", "A shell's centre is the mean energy of the middle 80% of its filled states, over all its element's atoms, and its marks are the means around their 10% and 90% points. Its count includes its share of the bonds, so a formally empty shell has one too.", "Energies are from the valence-band top, and states are counted down to −17 eV. A shell may have gaps between its marks, so its centre is a mean and needn't be a level. Weight in a distant band can pull a mark far out, and the centre too.", "The shares of the highest filled and the lowest empty state are means over any states that are degenerate with them. Those within 0.3 eV can differ, since a flatter band nearby can outweigh that state.", "The rest of the states lies in shells that aren't named, such as most elements' outer s, or in no orbital, as between the atoms. Most metals' empty p shells aren't projected on, so their neighbours' counts and shares take in part of that weight.", "The empty d shell of Ca is projected on for the shares, and not for the counts.", "The d shell of Ca is wide enough to take in part of the neighbours' states, so its weight in the filled states can be too high.", "These states are calculated without spin–orbit coupling, which would split I 5p and Rb 4p.", "The remaining notes are on the crystal's structure and ground state.", "The gap of a halide in r²SCAN+rVV10 is typically 25 to 35% too narrow, by our tests.", "With spin–orbit coupling a gap in r²SCAN+rVV10 is usually too narrow, so it needn't be nearer the real one than the gap without."], "structure": {"cell": {"a": 4.706, "b": 20.633, "c": 14.789}, "sites": [["Rb", "4a", 0, 0.111, 0], ["Rb", "4a", 0, 0.1271, 0.3668], ["Li", "4a", 0, 0.4445, 0.2508], ["Ca", "4a", 0, 0.2031, 0.6664], ["I", "4a", 0, 0.0518, 0.6529], ["I", "4a", 0, 0.2906, 0.0239], ["I", "4a", 0, 0.3088, 0.3118], ["I", "4a", 0, 0.3516, 0.6808], ["I", "4a", 0, 0.5024, 0.4119]], "relaxed_in": "r²SCAN+rVV10", "starting_structure": "a calculated one from the Alexandria database"}, "values": {"filled_shells": {"Rb 4p": {"electrons_per_atom": 6.0, "centre_eV": -9.64, "lower_mark_eV": -9.8, "upper_mark_eV": -9.5}, "I 5p": {"electrons_per_atom": 5.7, "centre_eV": -1.07, "lower_mark_eV": -2.1, "upper_mark_eV": -0.3}}, "shares_within_0.3_eV_of_the_valence_band_top_percent": {"I 5p": 98, "the rest": 2}, "shares_within_0.3_eV_of_the_conduction_band_bottom_percent": {"Ca 3d": 73, "I 5p": 2, "the rest": 25}, "shares_of_the_highest_filled_state_percent": {"I 5p": 99, "the rest": 1}, "shares_of_the_lowest_empty_state_percent": {"Ca 3d": 70, "I 5p": 1, "the rest": 29}}, "ground_state": {"method": "r²SCAN+rVV10", "program": "our DFT code", "energy_above_hull_meV_per_atom": 4, "magnetic_order": "none"}, "notes_on_the_results": {"notes": ["The highest energy at which Rb 4p holds most of the states is −9.39 eV, and the next band begins 6.85 eV above that."]}, "run_times": {"this_property": ["Our DFT code, r²SCAN+rVV10 single point with density of states, 2 runs (18 atoms, 108 k-points, 576-point k-mesh for the density of states): 5.4 to 6.2 min each on 16 vCPUs (Intel Xeon).", "Of these, the runs added for the analysis of the shells (methods run: r²SCAN+rVV10) used 87 vCPU-minutes.", "Of these, the runs added for the analysis of the band edges (methods run: r²SCAN+rVV10) used 99 vCPU-minutes.", "A calculation may also rest on runs that weren't added for it."]}}